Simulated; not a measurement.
{"formula": "Ca11Bi10", "space_group": "I4/mmm", "property": "orbital make-up of the electronic states", "method": {"name": "r²SCAN+rVV10, with Löwdin's projections of the states", "program": "our DFT code", "known_error": "In our tests on 61 crystals, our DFT code and VASP agreed within 0.05 eV on a centre and 1 point on a share nine times in ten, but another choice of orbitals often changes a share by 10 to 60% of itself, and typically moves a centre by 0.1 eV, or by 0.3 for an early metal's d and 0.7 for a metal's p."}, "notes": ["Our DFT code projects the states on free atoms' orbitals, made orthogonal by Löwdin's method, and our own script averages over energy, so counts and shares are approximate.", "A shell's centre is the mean energy of the middle 80% of its filled states, over all its element's atoms, and its marks are the means around their 10% and 90% points. Its count includes its share of the bonds, so a formally empty shell has one too.", "Energies are from the Fermi level, and states are counted down to −17 eV. A shell may have gaps between its marks, so its centre is a mean and needn't be a level. Weight in a distant band can pull a mark far out, and the centre too.", "Densities of states are of both spins, and are converged to about 5%, except beside narrow peaks and in dips. Those at the Fermi level are averaged over about 0.1 eV, so beside a steep edge they take in its tail.", "The rest of the states lies in shells that aren't named, such as most elements' outer s, or in no orbital, as between the atoms. Most metals' empty p shells aren't projected on, so their neighbours' counts and shares take in part of that weight.", "The empty d shell of Ca is projected on for the shares, and not for the counts.", "The d shell of Ca is wide enough to take in part of the neighbours' states, so its weight at the Fermi level can be too high.", "These states are calculated without spin–orbit coupling, which would split Bi 6p."], "structure": {"cell": {"a": 12.224, "c": 17.661}, "sites": [["Ca", "4e", 0, 0, 0.3354], ["Ca", "8h", 0.1618, 0.1618, 0], ["Ca", "16n", 0, 0.251, 0.1902], ["Ca", "16n", 0, 0.3414, 0.3968], ["Bi", "4d", 0, 0.5, 0.25], ["Bi", "4e", 0, 0, 0.1282], ["Bi", "8h", 0.3699, 0.3699, 0], ["Bi", "8i", 0.3473, 0, 0], ["Bi", "16m", 0.2046, 0.2046, 0.3269]], "relaxed_in": "r²SCAN+rVV10", "starting_structure": "a calculated one from the Materials Project"}, "values": {"filled_shells": {"Bi 6s": {"electrons_per_atom": 1.8, "centre_eV": -10.64, "lower_mark_eV": -11.8, "upper_mark_eV": -8.1}, "Bi 6p": {"electrons_per_atom": 4.4, "centre_eV": -2.13, "lower_mark_eV": -3.8, "upper_mark_eV": -0.8}}, "states_at_the_fermi_level_per_eV_per_atom": 0.26, "mean_states_per_eV_per_atom_in_ranges_from_the_fermi_level": {"−1.5 to 0 eV": 0.53, "−0.3 to 0 eV": 0.27, "0 to 0.3 eV": 0.2, "0 to 1.5 eV": 0.26}, "shares_at_the_fermi_level_percent": {"Bi 6p": 65, "Ca 3d": 24, "Bi 6s": 4, "the rest": 7}, "states_at_the_fermi_level_per_eV_per_atom_of_its_element": {"Ca 3d": 0.12, "Bi 6s": 0.023, "Bi 6p": 0.35}}, "ground_state": {"method": "r²SCAN+rVV10", "program": "our DFT code", "energy_above_hull_meV_per_atom": 0, "magnetic_order": "none"}, "notes_on_the_results": {"notes": ["Within 1.5 eV of the Fermi level the density of states, per eV and atom and averaged over about 0.1 eV, is highest (1.11) at −1.10 eV. It stays above half of that from −2.33 to −0.88 eV, which reaches beyond those 1.5 eV. Within 1.5 eV of the Fermi level it is lowest (0.10) at +0.40 eV.", "The remaining notes are on the crystal's structure and ground state.", "Spin–orbit coupling takes the ground state's density of states at the Fermi level from 0.26 to 0.18 per eV per atom."]}, "run_times": {"this_property": ["Our DFT code, r²SCAN+rVV10 single point with density of states, 2 runs (42 atoms, 4×4×4 k-mesh, 8×8×8 k-mesh for the density of states): 6.1 to 8.1 min each on 16 vCPUs (AMD EPYC).", "Of these, the runs added for the analysis of the shells (methods run: r²SCAN+rVV10) used 98 vCPU-minutes.", "Of these, the runs added for the analysis of the Fermi level (methods run: r²SCAN+rVV10) used 2.2 vCPU-hours.", "A calculation may also rest on runs that weren't added for it."]}}